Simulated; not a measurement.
{"formula": "La3TaO7", "space_group": "P-1", "property": "dielectric response", "method": {"name": "r²SCAN perturbation theory, at 0 K", "program": "dft", "known_error": "In our tests against measurements, in r²SCAN, electronic permittivities under 5, in transition metals' compounds, were typically 10% off (4 crystals), and static ones from 20 to 40 were 16% off (20, mostly measured at room temperature)."}, "notes": ["The indices and the reflectance, at normal incidence, hold well below the gap and above the vibrations, and the polarisability is by Clausius and Mossotti's relation. A single permittivity is a mean over directions, and the single index and the reflectance follow from the mean electronic permittivity. The principal indices are listed lowest first, and the birefringence is their spread.", "Tensors have x along a and y in the plane of a and b, and a Born tensor is that of the atom at its site's listed position, with a row for each direction of the field. An element's sites are numbered in the structure's order.", "The listed frequencies are harmonic, at Γ and transverse, with each degenerate set given once. Stability away from Γ wasn't calculated.", "The values leave out spin–orbit coupling.", "The remaining notes are on the crystal's structure and ground state.", "In a wide-gap oxide of Ti, V, Nb, Ta, Mo or W, the gap in r²SCAN is typically 0 to 15% below the measured edge of absorption, by our tests."], "caution": "Some of these results are doubtful; see the notes after them.", "values": {"static_permittivity": 34.7, "electronic_permittivity": 4.42, "ionic_permittivity": 30.3, "refractive_index": 2.1, "principal_refractive_indices": [2.082, 2.105, 2.116], "birefringence": 0.034, "reflectance_below_the_gap": 0.126, "electronic_polarisability_Å3_per_formula_unit": 21.3, "static_permittivity_tensor": [[23.3, 2.3, -0.7], [2.3, 34.4, 4.4], [-0.7, 4.4, 46.3]], "electronic_permittivity_tensor": [[4.38, 0.06, -0.03], [0.06, 4.43, 0], [-0.03, 0, 4.43]], "born_charges_e": [{"site": "La1", "mean": 4.1, "tensor": [[4.24, 0.38, -0.05], [0.31, 3.93, 0.12], [-0.04, 0.14, 4.12]]}, {"site": "La2", "mean": 4.16, "tensor": [[4.19, 0.1, -0.11], [0.01, 3.9, 0.13], [-0.07, 0.1, 4.38]]}, {"site": "La3", "mean": 4.23, "tensor": [[4.12, -0.59, 0.17], [-0.44, 4.56, -0.19], [0.12, -0.19, 3.99]]}, {"site": "Ta1", "mean": 7.1, "tensor": [[6.77, 0.66, 0.18], [0.84, 7.02, 0.08], [0.75, 0, 7.51]]}, {"site": "Ta2", "mean": 7.07, "tensor": [[6.73, 0.5, -0.57], [0.38, 7.07, 0.23], [-1.14, 0.32, 7.41]]}, {"site": "O1", "mean": -2.96, "tensor": [[-1.88, 0.04, 0.01], [0.04, -1.72, -1.21], [0.01, -1.21, -5.27]]}, {"site": "O2", "mean": -2.77, "tensor": [[-2.12, 0.33, -0.02], [0.22, -3.98, 0.39], [-0.05, 0.35, -2.21]]}, {"site": "O3", "mean": -2.78, "tensor": [[-2.2, 0.26, -0.15], [0.22, -3.73, 0.62], [-0.09, 0.66, -2.41]]}, {"site": "O4", "mean": -2.77, "tensor": [[-3.98, -0.31, 0.37], [-0.29, -2.01, -0.08], [0.43, -0.07, -2.32]]}, {"site": "O5", "mean": -2.76, "tensor": [[-3.93, -0.52, -0.11], [-0.52, -2.11, -0.07], [-0.17, -0.08, -2.24]]}, {"site": "O6", "mean": -2.74, "tensor": [[-2.46, -0.2, 0.05], [-0.16, -2.97, 0.09], [0.08, 0.05, -2.78]]}, {"site": "O7", "mean": -2.79, "tensor": [[-2.73, -0.07, 0.03], [0, -2.92, 0.05], [-0.03, 0.08, -2.72]]}], "infrared_active_frequencies_cm-1": [56, 70, 95, 101, 111, 124, 140, 158, 160, 173, 177, 190, 201, 225, 256, 261, 269, 278, 285, 293, 308, 316, 321, 351, 375, 388, 420, 454, 470, 509, 519, 557, 559], "permittivity_that_each_adds": [5.19, 1.41, 0.17, 0.13, 0.76, 1.63, 0.2, 1.33, 1.99, 0.85, 1.9, 0.63, 4.63, 0.29, 1.09, 0.93, 0.95, 1.51, 1.43, 0.65, 0.19, 0.95, 0.35, 0.14, 0.09, 0.27, 0.09, 0.11, 0.05, 0.06, 0.06, 0.09, 0.15], "other_optical_frequencies_cm-1": [77, 109, 111, 117, 124, 128, 149, 183, 186, 199, 209, 220, 239, 288, 295, 322, 326, 356, 380, 387, 399, 404, 435, 472, 496, 510, 588, 599, 714, 832], "highest_polar_longitudinal_frequency_cm-1": 670}, "structure": {"cell": {"a": 6.676, "b": 6.736, "c": 7.867, "alpha": 73.07, "beta": 89.94, "gamma": 83.23}, "sites": [["La", "2i", 0.2541, 0.4673, 0.3861], ["La", "2i", 0.2564, 0.4738, 0.8802], ["La", "2i", 0.4563, 0.9923, 0.2507], ["Ta", "1a", 0, 0, 0], ["Ta", "1b", 0, 0, 0.5], ["O", "2i", 0.0602, 0.9839, 0.2545], ["O", "2i", 0.0785, 0.6875, 0.0667], ["O", "2i", 0.079, 0.6864, 0.5893], ["O", "2i", 0.2804, 0.0662, 0.9556], ["O", "2i", 0.2797, 0.068, 0.5109], ["O", "2i", 0.4377, 0.3534, 0.1622], ["O", "2i", 0.4496, 0.3666, 0.6586]], "relaxed_in": "r²SCAN", "starting_structure": "a guess, made by putting other elements into another crystal's structure, and relaxing or resizing it with learned potentials"}, "ground_state": {"method": "r²SCAN", "program": "dft", "energy_above_hull_meV_per_atom": 9, "magnetic_order": "none"}, "notes_on_the_results": {"notes": ["The k-mesh may be coarse for the vibrations. It wasn't refined further, since a small error in their forces would change the static permittivity by under 4%.", "Of the 30.3 that the ions add to the mean permittivity, 5.19 comes from the vibration at 56 cm⁻¹ (kinetic energy 69% Ta and 28% La) and 4.63 from that at 201 cm⁻¹ (72% O and 19% La). The polar vibrations' mean frequency, weighted by what each adds and taken over inverse squares, is 108 cm⁻¹.", "The lowest optical vibration's kinetic energy is 69% Ta and 28% La, and the highest one's 100% O.", "The structure's symmetry forbids piezoelectricity.", "The remaining notes are on the crystal's structure and ground state.", "The crystal lies 9 meV per atom above another structure of this formula, one from the Materials Project in space group Cmcm."]}, "run_times": {"this_property": ["r²SCAN DFPT Γ-point phonons, permittivity and Born charges with their ground state (22 atoms, 36 k-points, further k-points of its own for the field's response): 67 s on 16 vCPUs (AMD EPYC)."]}}